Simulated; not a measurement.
{"formula": "Al6Ge5", "space_group": "R-3c", "property": "quasiparticle band gap", "method": {"name": "G₀W₀ from r²SCAN, without phonons or spin–orbit coupling, but for the values that name the coupling", "program": "dft", "known_error": "In our tests on 44 semiconductors without heavy atoms, none an oxide, G₀W₀ from r²SCAN missed the measured band gap by 0.15 eV on average, and was more often too wide."}, "notes": ["For the gap with spin–orbit coupling, each band edge is moved as the coupling moves it in r²SCAN.", "The DFT code gives the quasiparticle levels, and our own scripts extrapolate them in plane waves and k-points and interpolate them onto a denser mesh of k-points.", "Coordinates of k are in the reciprocal axes of the conventional cell."], "structure": {"cell": {"a": 11.456, "c": 11.665}, "sites": [["Al", "36f", 0.0763, 0.2388, 0.4091], ["Ge", "12c", 0, 0, 0.1435], ["Ge", "18e", 0.3498, 0, 0.25]], "relaxed_in": "r²SCAN", "starting_structure": "a calculated one from the Materials Project"}, "values": {"band_gap_eV": 0.86, "gap_type": "indirect", "valence_top_at": "Γ", "conduction_bottom_at": "near k = (0.32, 0.36, 0.18)", "least_direct_gap_eV": 1.11, "least_direct_gap_at": "near k = (0, 0.13, 0.21)", "numerical_error_eV": 0.06, "quasiparticle_weight_at_valence_top": 0.76, "quasiparticle_weight_at_conduction_bottom": 0.77, "gap_between_the_same_states_in_r²SCAN_eV": 0.68, "gap_between_the_same_states_with_bare_exchange_eV": 4.6, "band_gap_with_spin_orbit_eV": 0.81, "least_direct_gap_with_spin_orbit_eV": 1.09}, "ground_state": {"method": "r²SCAN", "program": "dft", "energy_above_hull_meV_per_atom": 47, "band_gap_eV": 0.68, "magnetic_order": "none"}, "notes_on_the_results": {"notes": ["On 32 k-points, with the screening and the empty bands cut off at 100 eV, G₀W₀'s gap is an unconverged 0.76 eV. Extrapolating the mesh, from 16 and 32 points, changes that by 0.00 eV. Extrapolating the basis, by runs with harder PAW files and cutoffs of up to 260 eV on a coarser mesh, and by a remainder that is fitted to higher cutoffs in small cells, changes it by +0.10 eV. An edge lies between the mesh's points, where the correction is interpolated. The numerical error is about ±0.06 eV, mostly from the basis."]}, "run_times": {"this_property": ["G₀W₀@r²SCAN quasiparticle energies with their ground state, 3 runs (22 atoms): from 30 s (16 k-points, 1,091 bands, 100 eV screening cutoff) to 85 s (1 k-point, 4,343 bands, 260 eV screening cutoff) on 16 vCPUs (AMD EPYC), summing to 2.8 min.", "G₀W₀@r²SCAN quasiparticle energies with their ground state, 3 runs (22 atoms, 1 k-point): from 16 s (1,091 bands, 100 eV screening cutoff) to 99 s (2,263 bands, 165 eV screening cutoff) on 4 vCPUs (AMD EPYC), summing to 2.6 min.", "r²SCAN single point with band energies, 2 runs (22 atoms, 54 k-points): 10 s (bands at 3 k-points) and 11 s (bands at 6 k-points) on 4 vCPUs (AMD EPYC).", "r²SCAN+SOC single point with band energies (22 atoms, 54 k-points, with a search for the band edges over many further k-points): 21 s on 16 vCPUs (AMD EPYC).", "Together these used 63 vCPU-minutes."]}}